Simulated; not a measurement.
{"formula": "Bi2ZnCoO6", "space_group": "R3", "property": "band gap and magnetic moments under pressure", "method": {"name": "r²SCAN+U (U = 2.3 eV on Co), from cells of slightly less and more volume with the shape and atoms relaxed, at 0 K", "program": "dft", "known_error": "In our tests of r²SCAN on nine mostly stiff crystals without moments, the gap's dE/d ln V was on average 1.0 eV from the measured one and its dE/dP 7 meV per GPa, though a soft crystal's error per GPa can be many times that, and those tests say nothing of a magnet's slopes."}, "notes": ["The slopes leave out spin–orbit coupling, which can change them.", "The remaining notes are on the crystal's structure and ground state.", "r²SCAN+U can choose the wrong magnetic order, or give one to a crystal that really has none."], "caution": "Some of these results are doubtful; see the notes after them.", "structure": {"cell": {"a": 5.473, "c": 13.743}, "sites": [["Bi", "3a", 0, 0, 0], ["Bi", "3a", 0, 0, 0.4871], ["Zn", "3a", 0, 0, 0.222], ["Co", "3a", 0, 0, 0.707], ["O", "9b", -0.0025, 0.4235, 0.4464], ["O", "9b", 0.091, 0.7245, 0.2866]], "relaxed_in": "r²SCAN+U (U = 2.3 eV on Co)", "starting_structure": "a calculated one from the Alexandria database"}, "values": {"gap_slope_with_pressure_meV_per_GPa": -21.3, "gap_slope_with_log_volume_eV": 2.47, "least_direct_gap_slope_with_log_volume_eV": 0.83, "log_moment_slope_with_log_volume": 3.92, "hydrostatic_bulk_modulus_GPa": 116}, "ground_state": {"method": "r²SCAN+U", "program": "dft", "energy_above_hull_meV_per_atom": 114, "band_gap_eV": 0.25, "band_gap_with_spin_orbit_eV": 0.23, "magnetic_order": "antiferromagnetic"}, "notes_on_the_results": {"notes": ["With 1% less and more volume (steps of 0.01 in ln V), and the shape and atoms relaxed, in the same magnetic order, the pressure changes by +1.19 and −1.13 GPa, which is a bulk modulus of 116 GPa. Each 1% of volume changes a by 0.21% and c by 0.58%.", "The r²SCAN+U gap changes by −26 meV when squeezed and by +24 meV when stretched, so dE/d ln V is 2.47 eV and dE/dP is −21.3 meV per GPa.", "The least direct gap changes by −9 meV when squeezed and by +7 meV when stretched, so its dE/d ln V is 0.83 eV and its dE/dP is −7.2 meV per GPa.", "The integral of the spin density's size, which is 0.14 μB per atom, changes by −3.97% when squeezed and by +3.88% when stretched, so d ln m/d ln V is 3.92.", "A slope of under 1 eV in the volume is within the method's error, so even its sign is unsure.", "The remaining notes are on the crystal's structure and ground state.", "Where a spin is spread over several atoms, as here, the gap in r²SCAN+U was mostly from a tenth to nearly all of HSE06's in our tests."]}, "run_times": {"this_property": ["r²SCAN+U relaxation in a fixed cell, 5 runs (20 atoms, 196 k-points, spin-polarised): from 28 s (1 step) to 58 s (7 steps) on 16 vCPUs (AMD EPYC), summing to 4.0 min.", "r²SCAN+U single point with band energies, 3 runs (20 atoms, 196 k-points, bands at 100 k-points, spin-polarised): 38 to 49 s each on 16 vCPUs (AMD EPYC), summing to 2.1 min.", "Together these used 97 vCPU-minutes."]}}